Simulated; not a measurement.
{"formula": "Hg2NbCl5", "space_group": "I4mm", "property": "orbital make-up of the electronic states", "method": {"name": "r²SCAN+rVV10, with Löwdin's projections of the states", "program": "our DFT code", "known_error": "In our tests on 61 crystals, our DFT code and VASP agreed within 0.05 eV on a centre and 1 point on a share nine times in ten, but another choice of orbitals often changes a share by 10 to 60% of itself, and typically moves a centre by 0.1 eV, or by 0.3 for an early metal's d and 0.7 for a metal's p."}, "notes": ["Our DFT code projects the states on free atoms' orbitals, made orthogonal by Löwdin's method, and our own script averages over energy, so counts and shares are approximate.", "A shell's centre is the mean energy of the middle 80% of its filled states, over all its element's atoms, and its marks are the means around their 10% and 90% points. Its count includes its share of the bonds, so a formally empty shell has one too.", "Energies are from the Fermi level, and states are counted down to −17 eV. A shell may have gaps between its marks, so its centre is a mean and needn't be a level. Weight in a distant band can pull a mark far out, and the centre too.", "Densities of states are of both spins, and are converged to about 5%, except beside narrow peaks and in dips. Those at the Fermi level are averaged over about 0.1 eV, so beside a steep edge they take in its tail.", "The rest of the states lies in shells that aren't named, such as most elements' outer s, or in no orbital, as between the atoms. Most metals' empty p shells aren't projected on, so their neighbours' counts and shares take in part of that weight.", "These states are calculated without spin–orbit coupling, which would split Hg 5d.", "The remaining notes are on the crystal's structure and ground state.", "Without a U, r²SCAN+rVV10 can turn an insulating oxide or halide with moments into a metal.", "r²SCAN+rVV10 can give a metal moments that are too large, or that the real one lacks, and can choose the wrong order."], "structure": {"cell": {"a": 8.996, "c": 5.588}, "sites": [["Hg", "4b", 0, 0.5, 0], ["Nb", "2a", 0, 0, 0.1959], ["Cl", "2a", 0, 0, 0.5983], ["Cl", "8c", 0.1781, 0.1781, 0.0923]], "relaxed_in": "r²SCAN+rVV10", "starting_structure": "a calculated one from the Alexandria database"}, "values": {"filled_shells": {"Hg 5d": {"electrons_per_atom": 10.0, "centre_eV": -6.35, "lower_mark_eV": -7.2, "upper_mark_eV": -5.6}, "Nb 4d": {"electrons_per_atom": 3.5, "centre_eV": null, "lower_mark_eV": null, "upper_mark_eV": -1.5}, "Cl 3p": {"electrons_per_atom": 5.3, "centre_eV": -4.49, "lower_mark_eV": -6.2, "upper_mark_eV": -2.9}}, "states_at_the_fermi_level_per_eV_per_atom": 0.23, "mean_states_per_eV_per_atom_in_ranges_from_the_fermi_level": {"−1.5 to 0 eV": 0.1, "−0.3 to 0 eV": 0.22, "0 to 0.3 eV": 0.21, "0 to 1.5 eV": 0.58}, "shares_at_the_fermi_level_percent": {"Nb 4d": 53, "Cl 3p": 25, "the rest": 21}, "states_at_the_fermi_level_per_eV_per_atom_of_its_element": {"Hg 5d": 0.004, "Nb 4d": 1.0, "Cl 3p": 0.095}}, "ground_state": {"method": "r²SCAN+rVV10", "program": "our DFT code", "energy_above_hull_meV_per_atom": 77, "magnetic_order": "antiferromagnetic"}, "notes_on_the_results": {"notes": ["Part of Nb 4d lies far down, among the s bands, which pull its lower mark down to −11.3 eV, and can pull its centre too, which comes out at −5.32 eV, so neither is given as a value.", "Within 1.5 eV of the Fermi level the density of states, per eV and atom and averaged over about 0.1 eV, is highest (1.49) at +0.50 eV. It stays above half of that from +0.38 to +0.83 eV. Within 1.5 eV of the Fermi level it is lowest (0.061) at −0.85 eV."]}, "run_times": {"this_property": ["Our DFT code, r²SCAN+rVV10 single point with density of states (16 atoms, 112 k-points, 768-point k-mesh for the density of states, spin-polarised): 92 s on 16 vCPUs (AMD EPYC)."]}}